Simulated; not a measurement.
{"formula": "Ca3N2", "space_group": "R-3c", "property": "doping limits", "method": {"name": "r²SCAN supercells of the charged native defects, at one k-point, corrected for their size, and set against HSE06's band edges", "program": "VASP 6.6.1, with our DFT code for the band edges and the permittivity, and pydefect 0.10.1 for the correction", "known_error": "Where two crystals' limits differed by 0.75 eV or more, the one with the lower value had reached the higher measured carrier density in 26 of 26 p-type pairs, mostly against three oxides, and 36 of 47 n-type ones, and in wide gaps the limits can be too hopeful by 0.7 eV or more."}, "notes": ["The limits are from vacancies of Ca and N; interstitial Ca and N; the antisites N on Ca and Ca on N. Net charges are in brackets, with any spin. With its electrons paired, each is taken at its usual charges, or, if it has none, at growing charges of both signs, up to one that is too great for it, and beyond 4 only as far as its ions' full charges lead. Unpaired electrons are tried where one of those states has a level for them. A listed state needn't be the defect's stable one anywhere in the gap, and at a high charge may include carriers that the host traps beside it. The supercell has 60 atoms, and its images lie 10.9 Å apart. There, at one mean-value k-point, away from Γ, VASP relaxed 61 defect structures with PBEsol, and then, with r²SCAN, each defect's best at each charge that it held. A relaxation stops, often at its first step in the second functional, once it is predicted to gain under 4 meV more in the first or 8 meV in the second, and that gain is counted. One that runs out of steps may have up to 50 meV left. The size correction (after Kumagai and Oba) uses a static permittivity of 13 to 20 by axis.", "A limit is the Fermi level at which the first of these native defects costs nothing, and says nothing of whether a dopant dissolves or is shallow.", "The remaining notes are on the crystal's structure and ground state.", "A real form can lie above another if it is made at high pressure or temperature. DFT can also misrank two forms, as r²SCAN puts rutile above anatase, and hcp Co above bcc.", "The gap in r²SCAN is typically 20 to 30% too narrow, by our tests."], "caution": "The crystal's structure or ground state is in some doubt; see the notes after the results.", "values": {"host_band_gap_eV": 1.72, "p_type_limit_above_valence_band_eV": 0.53, "n_type_limit_below_conduction_band_eV": -0.82, "growth_for_these_limits": "the best for each doping"}, "structure": {"cell": {"a": 6.162, "c": 16.507}, "sites": [["Ca", "18e", 0.2991, 0, 0.25], ["N", "12c", 0, 0, 0.1461]], "relaxed_in": "r²SCAN", "starting_structure": "a calculated one from the Materials Project"}, "ground_state": {"method": "r²SCAN", "program": "our DFT code", "energy_above_hull_meV_per_atom": 17, "magnetic_order": "none"}, "notes_on_the_results": {"notes": ["Aligned by the mean electrostatic potential, HSE06's valence-band top lies 0.50 eV below r²SCAN's, and its conduction-band bottom 0.01 eV above r²SCAN's, whose gap is 1.21 eV with the supercell's settings. The chemical potentials are bounded by the crystal's competing phases, calculated in our DFT code with r²SCAN at 0 K, and by N₂ at 1000 K and 1 bar, with free energies from CODATA and the NIST-JANAF tables. Any lower form of its own formula is ignored.", "p-type limit: 0.53 eV, counted from the valence-band top into the gap. With the Fermi level there, the N vacancy (2+, spin 1/2) costs nothing. This is in the growth that favours p-type doping most, with chemical potentials, counted from the elements at 0 K, of −0.87 eV for Ca and −1.03 eV for N, in equilibrium with N₂ gas at 1000 K and 1 bar.", "In that growth, with the Fermi level at the valence-band top, the formation energies, in the order in which the donors would pin it, are −1.06 eV for the N vacancy (2+, spin 1/2), −0.74 eV for Ca on N (4+, spin 1/2), −0.12 eV for the N vacancy (+), −0.15 eV for interstitial Ca (2+), −0.23 eV for Ca on N (5+), −0.11 eV for the N vacancy (3+), −0.03 eV for Ca on N (3+), 0.44 eV for interstitial N (3+), 0.31 eV for interstitial N (2+, spin 1/2), 0.19 eV for interstitial N (+, spin 1), 2.03 eV for N on Ca (3+), 2.50 eV for N on Ca (2+, spin 1/2) and 3.75 eV for N on Ca (+). Where a defect costs more at a greater charge, by these energies it never takes that charge with the Fermi level in the gap. Around the N vacancy (2+, spin 1/2), its 6 nearest Ca (at first 2.40 to 2.52 Å away) move about 0.15 Å outwards.", "n-type limit: −0.82 eV, counted from the conduction-band bottom into the gap, and so inside the band. Only with the Fermi level there would interstitial N (3−) cost nothing. This is in the growth that favours n-type doping most, with chemical potentials, counted from the elements at 0 K, of −0.71 eV for Ca and −1.28 eV for N, in equilibrium with solid Ca₂N from the Materials Project.", "In that growth, with the Fermi level at the conduction-band bottom, the formation energies, in the order in which the acceptors would pin it, are 2.47 eV for interstitial N (3−), 1.70 eV for interstitial N (2−, spin 1/2), 1.17 eV for interstitial N (−), 2.63 eV for the Ca vacancy (2−), 4.81 eV for N on Ca (3−), 3.85 eV for N on Ca (2−, spin 1/2), 3.26 eV for the Ca vacancy (−, spin 1/2) and 3.63 eV for N on Ca (−, spin 1). Where a defect costs more at a greater charge, by these energies it never takes that charge with the Fermi level in the gap. Interstitial N (3−) has 6 Ca at 2.35 Å.", "N on Ca (4+) is left out, since it doesn't hold that charge here, and takes electrons from the valence band or from distant atoms. Ca on N (+), the N vacancy (3−), the N vacancy (−), the N vacancy (2−), N on Ca (5−), N on Ca (4−) and Ca on N (−) are left out, since each doesn't hold that charge here, and gives electrons to the conduction band or to distant atoms. Whether a defect holds a charge was tested only in PBEsol or r²SCAN, so a state that is left out might be held with the Fermi level between r²SCAN's band edge and HSE06's. A hole or an electron in a wide orbital that is made of a band's own states is taken to move with that band's edge from r²SCAN to HSE06. The formation energies above include that change, which is 1.00 eV for the N vacancy (3+). Far inside a band, a charge state that wasn't calculated can form first. So may one that the defect doesn't hold at the band's edge. Such a limit can therefore be too hopeful, by up to about 1 eV.", "The remaining notes are on the crystal's structure and ground state.", "The crystal lies 17 meV per atom above another structure of this formula, one from the Materials Project in space group Ia-3."]}, "run_times": {"this_property": ["Our DFT code, r²SCAN single point (10 atoms, 4×4×4 k-mesh): 5 s on 4 vCPUs (Intel Xeon 6975P-C).", "Our DFT code, HSE06 single point with band energies (10 atoms, 108 k-points, bands at 1 k-point): 48 s on 16 vCPUs (Intel Xeon).", "Our DFT code, r²SCAN single point with band energies (10 atoms, 100 k-points, bands at 4 k-points): 6 s on 4 vCPUs (Intel Xeon).", "Our DFT code, r²SCAN DFPT Γ-point phonons, permittivity and Born charges with their ground state (10 atoms, 5×5×5 k-mesh, further k-points of its own for the field's response): 27 s on 16 vCPUs (AMD EPYC).", "pydefect, finite-size charge corrections, 84 runs: 2 to 4 s each on 4 vCPUs, summing to 3.2 min.", "Its runs, timed or not, include those on the perfect crystal, and any on an element, but not those behind its hull of competing phases."]}}